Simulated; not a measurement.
{"formula": "Zr4NiCu", "space_group": "Cmmm", "property": "orbital make-up of the electronic states", "method": {"name": "r²SCAN, with Löwdin's projections of the states", "program": "our DFT code", "known_error": "In our tests on 61 crystals, our DFT code and VASP agreed within 0.05 eV on a centre and 1 point on a share nine times in ten, but another choice of orbitals often changes a share by 10 to 60% of itself, and typically moves a centre by 0.1 eV, or by 0.3 for an early metal's d and 0.7 for a metal's p."}, "notes": ["Our DFT code projects the states on free atoms' orbitals, made orthogonal by Löwdin's method, and our own script averages over energy, so counts and shares are approximate.", "A shell's centre is the mean energy of the middle 80% of its filled states, over all its element's atoms, and its marks are the means around their 10% and 90% points. Its count includes its share of the bonds, so a formally empty shell has one too.", "Energies are from the Fermi level, and states are counted down to −12 eV, or −17 for Zr 4d. A shell may have gaps between its marks, so its centre is a mean and needn't be a level. Weight in a distant band can pull a mark far out, and the centre too.", "Densities of states are of both spins, and are converged to about 5%, except beside narrow peaks and in dips. Those at the Fermi level are averaged over about 0.1 eV, so beside a steep edge they take in its tail.", "The rest of the states lies in shells that aren't named, such as most elements' outer s, or in no orbital, as between the atoms. Most metals' empty p shells aren't projected on, so their neighbours' counts and shares take in part of that weight.", "The remaining notes are on the crystal's structure and ground state.", "r²SCAN can give a metal moments that are too large, or that the real one lacks, and can choose the wrong order."], "caution": "The crystal's structure or ground state is in some doubt; see the notes after the results.", "values": {"filled_shells": {"Zr 4d": {"electrons_per_atom": 3.2, "centre_eV": -1.68, "lower_mark_eV": -3.8, "upper_mark_eV": -0.4}, "Ni 3d": {"electrons_per_atom": 8.8, "centre_eV": -2.23, "lower_mark_eV": -3.1, "upper_mark_eV": -1.1}, "Cu 3d": {"electrons_per_atom": 9.7, "centre_eV": -3.53, "lower_mark_eV": -3.9, "upper_mark_eV": -2.4}}, "states_at_the_fermi_level_per_eV_per_atom": 0.56, "mean_states_per_eV_per_atom_in_ranges_from_the_fermi_level": {"−1.5 to 0 eV": 1.05, "−0.3 to 0 eV": 0.6, "0 to 0.3 eV": 0.62, "0 to 1.5 eV": 0.93}, "shares_at_the_fermi_level_percent": {"Zr 4d": 60, "Ni 3d": 17, "Cu 3d": 2, "the rest": 21}, "states_at_the_fermi_level_per_eV_per_atom_of_its_element": {"Zr 4d": 0.51, "Ni 3d": 0.56, "Cu 3d": 0.074}}, "structure": {"cell": {"a": 4.543, "b": 10.995, "c": 4.545}, "sites": [["Zr", "4i", 0, 0.3481, 0], ["Zr", "4j", 0, 0.1524, 0.5], ["Ni", "2a", 0, 0, 0], ["Cu", "2c", 0.5, 0, 0.5]], "relaxed_in": "r²SCAN", "starting_structure": "a calculated one from the Open Quantum Materials Database"}, "ground_state": {"method": "r²SCAN", "program": "our DFT code", "energy_above_hull_meV_per_atom": 37, "magnetic_order": "antiferromagnetic"}, "notes_on_the_results": {"notes": ["Within 1.5 eV of the Fermi level the density of states, per eV and atom and averaged over about 0.1 eV, is highest (1.58) at −0.80 eV. It stays above half of that from −1.38 to −0.33 eV. Within 1.5 eV of the Fermi level it is lowest (0.54) at −0.05 eV.", "The remaining notes are on the crystal's structure and ground state.", "Another structure of this formula, one from Alexandria in space group P4/mcc, lies 30 meV per atom below the crystal."]}, "run_times": {"this_property": ["Our DFT code, r²SCAN single point with density of states (12 atoms, 324 k-points, 2,048-point k-mesh for the density of states, spin-polarised): 1.8 min on 16 vCPUs (Intel Xeon)."]}}